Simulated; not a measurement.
{"formula": "SnGeTe2", "space_group": "Pm", "property": "phonon-limited carrier mobility", "of": {"carriers": "holes"}, "method": {"name": "An attempt at the Boltzmann equation with all phonons and electron–phonon matrix elements in PBEsol at the structure given", "program": "ABINIT 10.8.3"}, "notes": ["The remaining notes are on the crystal's structure and ground state.", "With spin–orbit coupling a gap in r²SCAN+rVV10 is usually too narrow, so it needn't be nearer the real one than the gap without."], "caution": "Some of these results are doubtful; see the notes after them.", "values": {"drift_mobility_300K_cm2_per_V_s": null}, "structure": {"cell": {"a": 4.478, "b": 4.32, "c": 6.234, "beta": 92.43}, "sites": [["Sn", "1a", 0, 0, 0], ["Ge", "1b", 0.4589, 0.5, 0.5198], ["Te", "1a", 0.0429, 0, 0.4858], ["Te", "1b", 0.5253, 0.5, 0.9706]], "relaxed_in": "r²SCAN+rVV10", "starting_structure": "an ordered model of a disordered alloy, made by putting other elements into a structure from the Materials Project or the Crystallography Open Database and relaxing it with the learned potential PET-OMat"}, "ground_state": {"method": "r²SCAN+rVV10", "program": "our DFT code", "energy_above_hull_meV_per_atom": 34, "magnetic_order": "none"}, "notes_on_the_results": {"notes": ["No value is given, since we calculate the scattering in PBEsol, in which this crystal's valence and conduction bands overlap or lie under 0.1 eV apart, or else meet once spin–orbit coupling is added.", "The remaining notes are on the crystal's structure and ground state.", "In r²SCAN+rVV10, a gap as narrow as this crystal's is often half the real one, or less."], "on_the_method": {"known_error": "It leaves out defects, dopants, polarons and two-phonon scattering, and our tests, in which ten mobilities came out 0.7 to 3.2 times those measured, had no run that failed a check, as this one did."}}, "run_times": {"this_property": ["ABINIT, PBEsol search for band valleys with its ground state (4 atoms): 94 s on 32 vCPUs (AMD EPYC)."]}}